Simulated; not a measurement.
{"formula": "Tb3O2(SeO3)2Cl", "space_group": "Pnma", "property": "band gap", "method": {"name": "HSE06, without phonons or spin–orbit coupling", "program": "our DFT code", "known_error": "In our tests on crystals other than halides to which it gave 4 to 6 eV, HSE06 missed 14 measured band gaps by 0.4 eV on average, nearly always too narrow, and 28 edges of absorption by as much, either way."}, "notes": ["HSE06's band edges were sought on its k-mesh, at points where the ground state's bands lie at or near their edges, and where its own levels pointed to a narrower gap. So a place that symmetry doesn't fix is usually taken from those bands, and is only rough.", "Real 4f levels can lie within the gap, and absorb light below it.", "Coordinates of k are in the reciprocal axes of the conventional cell.", "The remaining notes are on the crystal's structure and ground state.", "Tb is calculated as trivalent, with its 4f electrons held in the core, so their moment and levels are left out. Its PAW file is pslibrary's, regenerated with an added f projector that was set by agreement with VASP."], "values": {"band_gap_eV": 5.62, "gap_type": "direct", "valence_top_at": "near k = (0, 0, 0.22)", "conduction_bottom_at": "near k = (0, 0, 0.22)", "least_direct_gap_eV": 5.62}, "structure": {"cell": {"a": 5.337, "b": 15.293, "c": 10.73}, "sites": [["Tb", "4c", 0.0289, 0.25, 0.1417], ["Tb", "8d", 0.0105, 0.0761, 0.3663], ["Se", "8d", 0.0425, 0.5983, 0.1259], ["Cl", "4c", 0.0813, 0.25, 0.497], ["O", "8d", 0.1171, 0.0095, 0.8174], ["O", "8d", 0.1223, 0.1284, 0.0018], ["O", "8d", 0.1967, 0.05, 0.5605], ["O", "8d", 0.2304, 0.6582, 0.7515]], "relaxed_in": "r²SCAN", "starting_structure": "a calculated one from the Materials Project"}, "ground_state": {"method": "r²SCAN", "program": "our DFT code", "energy_above_hull_meV_per_atom": 0, "band_gap_eV": 4.56, "magnetic_order_without_4f_moments": "none"}, "notes_on_the_results": {"notes": ["The valence bands are as high at Γ, to within 0.01 eV.", "The remaining notes are on the crystal's structure and ground state.", "Tb's filled 4f level can really lie above the anions' bands, and narrow the gap greatly. Tb₂O₃'s measured optical gap is 3.8 eV (quoted by Gillen et al., arXiv:1208.0503), while in our test HSE06 gave 5.1 with Tb's 4f shell frozen."]}, "run_times": {"this_property": ["Our DFT code, HSE06 single point with band energies (56 atoms, 6 k-points, bands at 7 k-points): 8.6 min on 32 vCPUs (AMD EPYC)."]}}